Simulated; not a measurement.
{"formula": "KNaS", "space_group": "Pnma", "property": "point defect", "of": {"defect": "interstitial S"}, "method": {"name": "r²SCAN supercell at one k-point, searched from several starting structures in PBEsol, corrected for its size, and set against HSE06's band edges", "program": "VASP 6.6.1, with our DFT code for the band edges and the permittivity, and pydefect 0.10.1 for the correction", "known_error": "This sort of defect wasn't checked systematically, but donors' levels deeper than 0.1 eV were 0.4 eV from measured ones on average, and anion vacancies' 0.6 eV, and localised holes were up to 0.8 eV too deep; formation energies were 0.5 eV off for Schottky and Frenkel pairs, nearly all in halides, and a like calculation of neutral oxygen vacancies was 0.8 eV off."}, "notes": ["Charges from +2 to −2 were calculated, in a supercell of 48 atoms whose images lie 11.4 Å apart. There, at one mean-value k-point, away from Γ, VASP relaxed 18 defect structures with PBEsol, and then, with r²SCAN, the best at each charge that the defect held. A relaxation stops, often at its first step in the second functional, once it is predicted to gain under 4 meV more in the first or 8 meV in the second, and that gain is counted. One that runs out of steps may have up to 50 meV left. The size correction (after Kumagai and Oba) uses a static permittivity of 7.4 to 8.1 by axis.", "Aligned by the mean electrostatic potential, HSE06's valence-band top lies 0.43 eV below r²SCAN's, and its conduction-band bottom 0.04 eV below r²SCAN's, whose gap is 3.23 eV with the supercell's settings. Unless it is said below, a deep level stays put while those edges move, so its depth changes by that edge's shift.", "Only its likeliest places were calculated, so a lower one may have been missed. Only the nearest neighbours are listed, so longer bonds may be left out. HSE06 often makes so wide a gap too narrow, by a few tenths of an eV or, in the widest, by over 2 eV, so levels may lie further from one edge or both than is given, and one just inside the true gap may be missed. The edges' error also passes into the formation energies of charged states, and of those with a shallow or localised carrier.", "The remaining notes are on the crystal's structure and ground state.", "The gap in r²SCAN is typically 20 to 30% too narrow, by our tests."], "caution": "Some of these results are doubtful; see the notes after them.", "structure": {"cell": {"a": 7.783, "b": 4.632, "c": 8.297}, "sites": [["K", "4c", 0.0121, 0.25, 0.1845], ["Na", "4c", 0.146, 0.25, 0.5757], ["S", "4c", 0.282, 0.25, 0.8953]], "relaxed_in": "r²SCAN", "starting_structure": "a calculated one from the Materials Project"}, "values": {"host_band_gap_eV": 3.62, "stable_charges": [0, -1], "further_charges_may_be_stable": true, "transition_levels": [{"charges": "0/-1", "above_valence_band_eV": null, "below_conduction_band_eV": null}], "formation_energy_with_fermi_level_at_valence_band_top_eV": {"+1": 1.06, "0": 0.93, "-1": 3.87, "-2": 7.62}, "formation_energy_with_fermi_level_in_mid_gap_eV": 0.93, "growth_for_these_energies": {"favours_the_defect": "most", "chemical_potentials_from_elements_at_0_K_eV": {"S": -0.5}, "in_equilibrium_with": ["solid Na₂S from the Materials Project", "solid K₂S₂ from the Materials Project"]}, "opposite_growth": {"chemical_potentials_from_elements_at_0_K_eV": {"S": -3.89}, "in_equilibrium_with": ["elemental K", "elemental Na"], "adds_to_formation_energy_eV": 3.39}, "unpaired_electrons": {"0": 0, "-1": 1}}, "ground_state": {"method": "r²SCAN", "program": "our DFT code", "energy_above_hull_meV_per_atom": 0, "magnetic_order": "none"}, "notes_on_the_results": {"notes": ["The level (0/−1) isn't settled, since if the localised hole comes out too deep, it comes out too near the valence band. The crossing (0/−2) doesn't depend on that, and lies 3.35 eV above the valence-band top. No positive state was found to be stable in the gap (though the crossing (+1/0) lies only 0.13 eV inside the valence band).", "At a charge of −2, it has 3 Na at 2.58 to 2.86 Å and 4 K at 2.74 to 3.18 Å, and one S atom has moved 1.7 Å away from it. At a charge of 0, it has 1 S at 2.07 Å, and one S atom has moved 1.0 Å away from it. At a charge of −1 the defect has the localised hole. It is shared by two S, which close from 3.28 to 2.76 Å and hold 38% of its orbital each.", "From its element at 0 K, whatever else that would form, it costs 0.50 eV less.", "These further numbers aren't settled. A state at a charge of +2 isn't counted, since this method can't put a further, loosely held hole on the same footing as the trapped first one. If it is counted, then by r²SCAN's own states, at +2, +1, 0, −1 and −2, without the trapped one, (+2/0) lies 0.03 eV above the valence-band top.", "By this method a hole also traps itself in the perfect crystal, by 0.27 eV, so no more than the rest of its depth binds it to the defect.", "These numbers aren't settled, and are only for information. Counted from the valence-band top, the runs put the level (0/−1) at 2.94 eV."]}, "run_times": {"this_property": ["Our DFT code, r²SCAN single point (12 atoms, 45 k-points): 6 s on 4 vCPUs (Intel Xeon Platinum 8488C).", "Our DFT code, HSE06 single point (12 atoms, 16 k-points): 25 s on 16 vCPUs (Intel Xeon).", "Our DFT code, r²SCAN single point with band energies (12 atoms, 72 k-points, bands at 4 k-points): 12 s on 4 vCPUs (Intel Xeon).", "Our DFT code, r²SCAN DFPT Γ-point phonons, permittivity and Born charges with their ground state (12 atoms, 45 k-points, further k-points of its own for the field's response): 42 s on 4 vCPUs (AMD EPYC 9R45).", "pydefect, finite-size charge corrections, 24 runs: 2 to 3 s each on 4 vCPUs, summing to 54 s.", "Its runs, timed or not, include those on the perfect crystal, and any on an element, but not those behind its hull of competing phases."]}}